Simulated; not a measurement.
{"formula": "LaRu4Sb12", "space_group": "Im-3", "property": "the elastic constants, and the bulk, shear and Young's moduli", "method": {"name": "small strains, starting from the crystal as relaxed in LAK", "program": "VASP 6.6.1", "run_in": "LAK", "as_run": ["VASP strained the relaxed crystal, in LAK."], "in_general": "The cell is strained slightly along each independent direction, its atoms are relaxed, and the elastic constants are read from the stresses, in the ground state's own method and magnetic order. The moduli are Hill's means for a dense polycrystal at 0 K. They say how a perfect crystal gives at first, and nothing of when it yields or breaks. Our DFT code, VASP or ABINIT gives the forces and stresses, and our own scripts fit the constants to them. Outside our DFT code they also relax the atoms, and they correct VASP's stress for its cutoff."}, "notes": ["VASP strained the relaxed crystal, in LAK."], "structure": {"cell": {"a": 9.5}, "sites": [["La", "2a", 0, 0, 0], ["Ru", "8c", 0.25, 0.25, 0.25], ["Sb", "24g", 0, 0.1577, 0.3409]], "relaxed_in": "LAK", "starting_structure": "a calculated one from the Materials Project"}, "values": {"bulk_modulus_in_GPa": 89, "shear_modulus_in_GPa": 51, "Young's_modulus_in_GPa": 129}, "notes_on_the_results": {"notes": ["Elastic constants in GPa (atoms relaxed under strains of about 2%): C₁₁ = 182, C₁₂ = 42.5, C₄₄ = 42.0.", "A polycrystal, by Hill's mean: bulk modulus 88.9 GPa, shear modulus 51.4 GPa, Young's modulus 129 GPa, Poisson's ratio 0.26."]}, "run_times": {"this_calculation": ["The learned potential PET-OMat, finite-difference Hessian to precondition DFT's relaxation, 2 runs (17 atoms): 11 s each on 4 vCPUs (AMD EPYC).", "VASP, LAK relaxation in a fixed cell for the elastic constants, 2 runs (17 atoms, 7×7×7 k-mesh): 64 min (3 steps) and 2.2 h (5 steps) on 32 vCPUs (AMD EPYC).", "Together these used 106 vCPU-hours."]}}